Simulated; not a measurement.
{"formula": "SrAu5Ge2", "space_group": "Immm", "property": "relaxed structure and formation energy", "method": {"name": "r²SCAN", "program": "dft", "known_error": "On alloys and other crystals with few anions or none in our tests, it missed measured formation enthalpies by 0.05 eV per atom and volumes by 1.5% on average. Its competing phases and elements may have used any of our builds. Put on one zero, their energies agreed within 0.13 meV per atom in nine of ten, but about one magnetic run in fifty ended in another state."}, "notes": ["A learned potential took the relaxation's first steps, and DFT finished it. No distortion of lower symmetry was looked for, except any that an order of spins or orbitals brings, so the crystal may be unstable against one.", "The values with spin–orbit coupling rest on a further run, with no atom moved. All the others leave it out.", "The hull is built from a list of measured and predicted phases of these elements, in the same method. Most of those were relaxed by a learned potential and then loosely by DFT, which in a few left the potential's cell as it was.", "In our tests the cohesive energies of 22 transition metals missed by 0.4 eV per atom on average, and a compound carries its elements' errors in proportion.", "The states at the Fermi level are averaged over about 0.1 eV.", "A label such as Au1 counts that element's sites, in the structure's order.", "The formation energy is relative to fcc Sr (ferromagnetic in r²SCAN, unlike the real metal; the moments lower that metal by about 8 meV per Sr atom), fcc Au and diamond Ge.", "Our list of phases has no other structure of this formula, so none was compared."], "structure": {"cell": {"a": 4.449, "b": 7.242, "c": 10.236}, "sites": [["Sr", "2a", 0, 0, 0], ["Au", "2d", 0.5, 0, 0.5], ["Au", "8l", 0, 0.1957, 0.3601], ["Ge", "4j", 0.5, 0, 0.2524]], "relaxed_in": "r²SCAN", "before_relaxation": {"source": "a calculated one from the Alexandria database", "space_group": "Immm", "cell": {"a": 4.469, "b": 7.349, "c": 10.364}, "sites": [["Sr", "2a", 0, 0, 0], ["Au", "2d", 0.5, 0, 0.5], ["Au", "8l", 0, 0.1966, 0.3601], ["Ge", "4j", 0.5, 0, 0.2528]]}}, "values": {"formation_energy_eV_per_atom": -0.316, "energy_above_hull_meV_per_atom": 46, "cohesive_energy_eV_per_atom": 3.65, "band_gap_eV": 0.0, "states_at_fermi_level_per_eV_per_atom": 0.28, "unenhanced_sommerfeld_coefficient_mJ_per_K2_per_mol_of_atoms": 0.66, "density_g_per_cm3": 12.26, "volume_Å3_per_atom": 20.61, "magnetic_order": "none", "formation_energy_with_spin_orbit_eV_per_atom": -0.32, "band_gap_with_spin_orbit_eV": 0.0, "states_at_fermi_level_with_spin_orbit_per_eV_per_atom": 0.29, "dimensions_of_bonding": 3, "is_polar": false, "nearest_neighbours_Å": {"Au–Ge": 2.49, "Sr–Ge": 3.41}, "neighbours": {"Sr": "4 Ge at 3.41 Å and 14 Au (8 at 3.44, 2 at 3.62 and 4 at 3.95 Å)", "Au1": "2 Ge at 2.53 Å (180° apart), 8 Au at 3.00 Å and 2 Sr at 3.62 Å", "Au2": "3 Ge (1 at 2.49 and 2 at 2.86 Å), 6 Au at 2.83 to 3.26 Å and 3 Sr (2 at 3.44 and 1 at 3.95 Å)", "Ge": "7 Au (2 at 2.49, 1 at 2.53 and 4 at 2.86 Å) and 2 Sr at 3.41 Å"}, "lowest_mixture_of_other_formulas": [{"formula": "SrAu5", "space_group": "P6/mmm", "share_of_atoms": 0.75, "formation_energy_eV_per_atom": -0.482, "structure_is_from": "the Materials Project"}, {"formula": "Ge", "share_of_atoms": 0.25}], "energy_above_that_mixture_meV_per_atom": 46}, "notes_on_the_results": {"notes": ["The relaxed crystal is itself among the listed phases, one from Alexandria.", "No lower state came from starting with parallel spins."]}, "run_times": {"relaxation_and_ground_state": ["The learned potential PET-MAD, first guess at the structure, which DFT may not use (8 atoms): 11 s on 4 vCPUs (Intel Xeon).", "r²SCAN single point, 5 runs (8 atoms): from 11 s (72 k-points, spin-polarised) to 24 s (576 k-points) on 4 vCPUs (AMD EPYC), summing to 80 s.", "r²SCAN relaxation, 2 runs (8 atoms, 5 steps): 10 s (288 k-points) and 15 s (576 k-points) on 16 vCPUs (AMD EPYC).", "r²SCAN single point with band energies (8 atoms, 288 k-points, bands at 228 k-points): 12 s on 16 vCPUs (AMD EPYC).", "r²SCAN single point with density of states (8 atoms, 135 k-points, 1,080-point k-mesh for the density of states): 11 s on 16 vCPUs (AMD EPYC).", "r²SCAN+SOC single point with density of states (8 atoms, 135 k-points, 1,080-point k-mesh for the density of states): 27 s on 16 vCPUs (AMD EPYC).", "Together these used 26 vCPU-minutes."]}}